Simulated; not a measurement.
{"formula": "AlI3", "space_group": "P2_1/c", "property": "relaxed structure and ground state", "method": {"name": "vdW-DF-cx", "program": "VASP 6.6.1", "in_general": "The crystal is relaxed with density functional theory in VASP, a plane-wave PAW code, using vdW-DF-cx, a nonlocal van der Waals functional, with spin. DFT starts from a learned potential's guess (PET-MAD or PET-OMat) where that lies near the starting structure, and from the starting structure too where the guess goes far. A few collinear magnetic orders are tried wherever a moment survives, and the relaxation keeps the starting symmetry unless such an order lowers it. All this is at 0 K, for perfectly ordered crystals, without zero-point energy, spin–orbit coupling or a Hubbard U. VASP gives the energies, forces and stresses, and our own optimiser moves the atoms and the cell, with the stress corrected for the finite cutoff.", "caveats": ["Spin–orbit coupling, which is left out, may narrow this gap. In our tests on 207 iodides, pooled over methods from PBE and r²SCAN to hybrids and G₀W₀, it took 0.2 eV off the gap in the median, and up to 0.5."]}, "structure": {"cell": {"a": 9.542, "b": 6.001, "c": 11.837, "beta": 107.91}, "sites": [["Al", "4e", 0.1958, 0.0012, 0.0485], ["I", "4e", 0.0006, 0.7334, 0.3804], ["I", "4e", 0.33, 0.2439, 0.4509], ["I", "4e", 0.332, 0.7525, 0.7125]], "relaxed_in": "vdW-DF-cx", "starting_structure": "a measured one from the Crystallography Open Database", "before_relaxation": {"space_group": "P2_1/c", "cell": {"a": 9.591, "b": 6.069, "c": 11.902, "beta": 108.05}, "sites": [["Al", "4e", 0.1947, 0.0019, 0.0485], ["I", "4e", 0.0008, 0.7312, 0.3833], ["I", "4e", 0.3274, 0.2495, 0.4538], ["I", "4e", 0.3295, 0.7448, 0.7094]]}}, "values": {"volume_Å3_per_atom": 40.31, "density_g_per_cm3": 4.2, "formation_energy_eV_per_atom": -0.614, "band_gap_eV": 2.97, "least_direct_gap_eV": 2.99, "magnetic_order": "none"}, "measured": ["Measured at an unlisted temperature: a = 9.591 Å, b = 6.069 Å, c = 11.902 Å and β = 108.05° (Zeitschrift für Kristallographie 219, 88, 2004; COD 8104000). The relaxed volume is 2.1% smaller. In the measured cell, the relaxed fractional coordinates put every atom within 0.06 Å of its measured place."], "notes_on_the_results": {"notes": ["Relaxed AlI₃: space group P2_1/c, 16 atoms in the primitive cell, 40.31 Å³ per atom, 4.20 g/cm³", "Neighbours: Al has 4 I (1 at 2.49, 1 at 2.50 and 2 at 2.67 Å) [AlI₄ tetrahedron, angles 97 to 121°]. I1 has 2 Al at 2.67 Å (83° apart). I2 has 1 Al at 2.50 Å. I3 has 1 Al at 2.49 Å. The shortest Al–Al distance is 3.55 Å.", "The strongest bonds, judged by their lengths, form separate Al₂I₆ groups, and the shortest contact between those is I–I at 4.11 Å.", "Formation energy: −0.614 eV per atom, from fcc Al (space group Fm-3m) and solid I₂ (space group Cmce).", "Magnetism: no moments survive from a start with parallel spins.", "Band gap (vdW-DF-cx): 2.97 eV, indirect, from a point near k = (0.34, 0.36, 0.3) to Γ. The least direct gap is 2.99 eV, at Γ. Spin–orbit coupling, which is left out, may narrow this gap. In our tests on 207 iodides, pooled over methods from PBE and r²SCAN to hybrids and G₀W₀, it took 0.2 eV off the gap in the median, and up to 0.5. Here k is in the reciprocal axes of the conventional cell."]}, "run_times": {"this_calculation": ["VASP, vdW-DF-cx single point (16 atoms, 9 k-points, spin-polarised, light settings): 71 s on 32 vCPUs (AMD EPYC).", "The learned potential PET-OMat, finite-difference Hessian to precondition DFT's relaxation, 2 runs (16 atoms): 9 to 10 s each on 4 vCPUs (AMD EPYC).", "VASP, vdW-DF-cx relaxation, 2 runs (16 atoms): 3.9 min (36 k-points, 3 steps) and 4.0 min (9 k-points, 6 steps) on 32 vCPUs.", "VASP, vdW-DF-cx single point with band energies (16 atoms, 18 k-points, bands at 102 k-points): 2.3 min on 32 vCPUs (AMD EPYC).", "Together these used 6.1 vCPU-hours."]}}